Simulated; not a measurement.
{"formula": "Th3P4", "space_group": "I-43d", "property": "effective masses", "method": {"name": "r²SCAN without spin–orbit coupling or phonons, as the bare bands' conductivity masses, averaged over each edge's carriers at 300 K", "program": "The DFT code and BoltzTraP2 26.3.1", "known_error": "We have no test on the bands of thorium, whose masses depend strongly on the functional."}, "notes": ["The distance to the next band is the least at one k-point, among the states within 0.1 eV of the edge.", "Spin–orbit coupling splits a degenerate valence top, and in our tests on nine cubic crystals made the holes' density-of-states mass 1.8 times lighter.", "In reality an actinide's 5f bands are much changed by spin–orbit coupling and by correlation, which are left out, so the figures for any edge that is made of them are only a rough guide.", "Coordinates of k are in the reciprocal axes of the conventional cell.", "The remaining notes are on the crystal's structure and ground state.", "With spin–orbit coupling a gap in r²SCAN is usually too narrow, so it needn't be nearer the real one than the gap without."], "structure": {"cell": {"a": 8.674}, "sites": [["Th", "12a", 0.375, 0, 0.25], ["P", "16c", 0.078, 0.078, 0.078]], "relaxed_in": "r²SCAN", "starting_structure": "a measured one from the Crystallography Open Database"}, "values": {"electron_mass_mₑ": 0.35, "electron_density_of_states_mass_mₑ": 0.53, "effective_density_of_conduction_states_at_300_K_per_cm3": 9.6e+18, "conduction_bottom_at": "Γ", "distance_to_the_next_conduction_band_eV": 0.0, "hole_mass_mₑ": 0.8, "hole_density_of_states_mass_mₑ": 6.7, "effective_density_of_valence_states_at_300_K_per_cm3": 4.3e+20, "valence_top_at": "near k = (0.38, 0, 0)", "distance_to_the_next_valence_band_eV": 0.0}, "ground_state": {"method": "r²SCAN", "program": "dft", "energy_above_hull_meV_per_atom": 0, "magnetic_order": "none"}, "notes_on_the_results": {"notes": ["Two bands meet at the conduction bottom.", "Two bands meet at the valence top.", "The remaining notes are on the crystal's structure and ground state.", "At its size, the gap in r²SCAN is typically 20 to 40% too narrow, by our tests, and can be under half the real one."]}, "run_times": {"this_property": ["r²SCAN single point with band energies, 2 runs (14 atoms, 4×4×4 k-mesh): 12 s (bands at 1 k-point) and 48 s (bands at 16 k-points) on 4 vCPUs.", "r²SCAN single point with band energies, 5 runs (14 atoms, 4×4×4 k-mesh): from 22 s (bands at 86 k-points) to 44 s (bands at 320 k-points) on 16 vCPUs (AMD EPYC), summing to 2.6 min.", "BoltzTraP2, band interpolation and Boltzmann transport (14 atoms, 9 bands, 557 irreducible k-points): 11 s on 4 vCPUs (Intel Xeon).", "Together these used 47 vCPU-minutes."]}}